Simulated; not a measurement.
{"formula": "YCd4O(BO3)3", "space_group": "Cm", "property": "spontaneous polarisation and its reversal", "method": {"name": "r²SCAN, by the Berry phase along a path from a relaxed non-polar structure, at 0 K", "program": "The DFT code, with our own scripts for that structure, the path, the branch and the barrier", "known_error": "No measurement tests this route's polarisation, but those of 22 ferroelectric phases were typically 28% from the measured ones in our tests."}, "notes": ["The polarisation by this route is the change from the reference, a non-polar structure halfway to the reversed crystal, on the one branch that the Berry phase follows over 8 points of a path from there to the crystal, which are interpolated and not relaxed. It is the charge that this route carries, and one that moves other atoms, or turns whole molecules, can give another size or the opposite sign.", "The components add as vectors along the cell's oblique axes, and so aren't projections.", "The reference was relaxed with its symmetry held, and is given with its own axes, origin and order of sites.", "The reference is the top of the path. Another route could be easier.", "The ideal field comes from the path's steepest slope of the energy against the polarisation, with the whole crystal turning over at once. Real crystals switch at far lower fields, by moving the walls between domains, if they don't break down first.", "References were sought only in the crystal's primitive cell. An antipolar order that needs a larger cell wasn't tried, and could lie far lower, even below the crystal.", "The remaining notes are on the crystal's structure and ground state.", "The gap in r²SCAN is typically 20 to 30% too narrow, by our tests."], "caution": "Some of these results are doubtful; see the notes after them.", "structure": {"cell": {"a": 7.924, "b": 15.726, "c": 3.491, "beta": 99.99}, "sites": [["Y", "2a", 0.0006, 0, -0.0041], ["Cd", "4b", 0.1401, 0.3882, 0.3351], ["Cd", "4b", 0.2615, 0.184, 0.6337], ["B", "2a", 0.3693, 0, 0.7062], ["B", "4b", 0.4513, 0.3039, 0.0868], ["O", "2a", 0.195, 0, 0.5832], ["O", "2a", 0.8236, 0, 0.4231], ["O", "4b", 0.0879, 0.1417, 0.0681], ["O", "4b", 0.2901, 0.324, 0.8919], ["O", "4b", 0.4556, 0.0763, 0.7671], ["O", "4b", 0.476, 0.2323, 0.3129]], "relaxed_in": "r²SCAN", "starting_structure": "a measured one from the Crystallography Open Database"}, "values": {"spontaneous_polarisation_μC_per_cm2": null, "switching_barrier_upper_bound_meV_per_atom": 332, "polar_well_depth_upper_bound_meV_per_atom": null, "ideal_switching_field_upper_bound_MV_per_cm": 226, "polarisation_by_this_route_μC_per_cm2": 43.5, "its_components_along_the_axes_μC_per_cm2": {"a": -20.6, "c": 35.0}, "quanta_between_branches_μC_per_cm2": {"a": 59.3, "c": 26.1}, "shifts_along_the_polarisation_Å": {"Y": 0.09, "Cd1": -0.11, "Cd2": 0.71, "B1": -0.17, "B2": 0.61, "O1": 0.3, "O2": -0.16, "O3": 0.57, "O4": 0.11, "O5": -0.4, "O6": -0.35}, "reference_band_gap_eV": 1.97, "reference_energy_above_the_crystal_meV_per_atom": 332, "reference_structure": {"space_group": "Cmmm", "cell": {"a": 8.393, "b": 15.103, "c": 3.381}, "sites": [["Y", "2a", 0, 0, 0], ["Cd", "8q", 0.1998, 0.3616, 0.5], ["B", "2b", 0.5, 0, 0], ["B", "4i", 0, 0.2035, 0], ["O", "4h", 0.1821, 0, 0.5], ["O", "4i", 0, 0.4169, 0], ["O", "4j", 0, 0.2661, 0.5], ["O", "8p", 0.1411, 0.1608, 0]]}}, "ground_state": {"method": "r²SCAN", "program": "dft", "energy_above_hull_meV_per_atom": 5, "magnetic_order": "none"}, "notes_on_the_results": {"notes": ["The polarisation is given as this route's and not as the crystal's, since the route breaks covalent bonds of B and O, and so doesn't show that a field could reverse the crystal.", "The shifts of the crystal's sites run from the reference to the crystal, and are measured from the mean of the O atoms. The largest shift in any direction is 1.07 Å, of Cd.", "The path has a gap at every point that was calculated.", "The reference lies so high that it says little of how firmly the crystal is polar, and no depth is given for the polar well."]}, "run_times": {"this_property": ["r²SCAN relaxation (18 atoms, 48 k-points, 9 steps): 12 s on 16 vCPUs (Intel Xeon).", "r²SCAN relaxation (18 atoms, 40 k-points, 2 steps): 7 s on 4 vCPUs (AMD EPYC).", "r²SCAN single point (18 atoms, 192 k-points): 36 s on 4 vCPUs (Intel Xeon).", "r²SCAN single point with band energies (18 atoms, 40 k-points, bands at 76 k-points): 9 s on 16 vCPUs (Intel Xeon).", "r²SCAN single point with band energies (18 atoms, 40 k-points, bands at 8 k-points): 18 s on 4 vCPUs (Intel Xeon).", "r²SCAN single point with Berry-phase polarisation (18 atoms, 250 k-points): 19 s on 4 vCPUs (AMD EPYC).", "r²SCAN single point with Berry-phase polarisation, 7 runs (18 atoms, 250 k-points): 12 to 29 s each on 16 vCPUs, summing to 2.5 min.", "Together these used 51 vCPU-minutes."]}}